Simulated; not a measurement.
{"formula": "SnNb2O6", "space_group": "C2/c", "property": "point defect", "of": {"defect": "interstitial H"}, "method": {"name": "HSE06 supercell at one k-point, with the atoms held where r²SCAN left them after a search in PBEsol, and corrected for its size", "program": "VASP 6.6.1, with our DFT code for the band gap and the permittivities, and pydefect 0.10.1 for the correction", "known_error": "This sort of defect wasn't checked systematically, but donors' levels deeper than 0.1 eV were 0.3 eV from measured ones on average, and anion vacancies' 0.5 eV."}, "notes": ["VASP then ran HSE06 on three of the defect's structures and on the perfect cell, with the atoms held. Those are the states that were stable in r²SCAN or might become so, and the hybrid hasn't tested any other charge. The valence-band top is the perfect cell's highest level, moved by r²SCAN's step from its k-point to the true top, and the gap of 2.5 eV is HSE06's by our DFT code. These values leave out spin–orbit coupling, which hardly changes the ground state's gap.", "Only its likeliest places were calculated, so a lower one may have been missed. Only the nearest neighbours are listed, so longer bonds may be left out.", "In such a compound of Nb, HSE06's gap may be too wide as well as too narrow, and the levels' depths err with it.", "The remaining notes are on the crystal's structure and ground state.", "The gap in r²SCAN is typically 20 to 30% too narrow, by our tests."], "caution": "Some of these results are doubtful; see the notes after them.", "structure": {"cell": {"a": 17.168, "b": 4.892, "c": 5.586, "beta": 91.4}, "sites": [["Sn", "4e", 0, 0.2273, 0.25], ["Nb", "8f", 0.1699, 0.2407, 0.6749], ["O", "8f", 0.0729, 0.0804, 0.5931], ["O", "8f", 0.1435, 0.4605, 0.9267], ["O", "8f", 0.2192, 0.0607, 0.3508]], "relaxed_in": "r²SCAN", "starting_structure": "a measured one from the Crystallography Open Database"}, "values": {"host_band_gap_eV": 2.5, "stable_charges": null, "transition_levels": [{"charges": "+1/0", "above_valence_band_eV": null, "below_conduction_band_eV": null}, {"charges": "0/-1", "above_valence_band_eV": null, "below_conduction_band_eV": null}]}, "ground_state": {"method": "r²SCAN", "program": "our DFT code", "energy_above_hull_meV_per_atom": 0, "magnetic_order": "none"}, "notes_on_the_results": {"notes": ["Charges from +1 to −1 were calculated, in a supercell of 72 atoms whose images lie 10.4 Å apart. There, at one mean-value k-point, away from Γ, VASP relaxed twelve defect structures with PBEsol, and then, with r²SCAN, the best at each charge that the defect held. A relaxation stops, often at its first step in the second functional, once it is predicted to gain under 4 meV more in the first or 8 meV in the second, and that gain is counted. One that runs out of steps may have up to 50 meV left. The size correction (after Kumagai and Oba) uses a static permittivity of 20 to over 200 by axis.", "The study in r²SCAN has these doubts. An electron traps itself beside it by 0.29 eV, and in the perfect crystal by perhaps 0.18 eV, so the defect hardly binds it, and the energy and levels at a charge of 0 aren't counted. The hybrid ran only on its structures, so a level beside a charge of 0 isn't settled here either.", "As the Fermi level rises through the gap, the defect's charge seems to go from +1 to 0, then −1. (+1/0) isn't settled, and came out 2.16 eV above the valence-band top and 0.34 eV below the conduction-band bottom. (0/−1) isn't settled, and came out 2.50 eV above the valence-band top and 0.00 eV below the conduction-band bottom.", "Counting from the valence-band top, the study from r²SCAN's energies, in the same gap, has (+1/0) at 2.22 eV; (0/−1) unsettled at 2.25 eV. That study's energy at a charge of 0 isn't plain r²SCAN's, whose self-interaction tends to spread a carrier. The trapped electron's energy is taken from its orbital, as calculated in the same structure without that carrier. Not all of that study's levels are settled.", "At a charge of +1, it has 1 O at 0.99 Å. At a charge of 0, with one unpaired electron and 47% of the atoms' spin on one Nb, it has 1 O at 0.99 Å. At a charge of −1, it has 2 Nb at 1.88 Å and 3 O at 2.09 to 2.12 Å."]}, "run_times": {"this_property": ["Our DFT code, r²SCAN single point (18 atoms, 36 k-points): 10 s on 4 vCPUs (Intel Xeon Platinum 8488C).", "Our DFT code, HSE06 single point with band energies (18 atoms, 36 k-points, bands at 3 k-points): 58 s on 16 vCPUs (AMD EPYC).", "Our DFT code, r²SCAN single point with band energies (18 atoms, 100 k-points, bands at 4 k-points): 18 s on 4 vCPUs (AMD EPYC 9R45).", "Our DFT code, r²SCAN DFPT Γ-point phonons, permittivity and Born charges with their ground state (18 atoms, 72 k-points, 72-point k-mesh for the density and further k-points of its own for the field's response): 53 s on 16 vCPUs (Intel Xeon).", "Our DFT code, r²SCAN DFPT Γ-point phonons with their ground state (18 atoms, 270 k-points): 3.0 min on 16 vCPUs (Intel Xeon).", "pydefect, finite-size charge corrections, 19 runs: 2 to 4 s each on 4 vCPUs, summing to 43 s.", "Its runs, timed or not, include those on the perfect crystal, and the semilocal search for the defect's structures."]}}